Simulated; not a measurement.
{"film": "amorphous In–Zn oxide (In:Zn = 5:1)", "defect": "an oxygen vacancy", "series": "Oxygen vacancies in amorphous In–Zn oxide (In:Zn = 5:1), from site to site", "method": "Plane-wave PAW DFT in our DFT code, at the one k-point (¼, ¼, ¼) and at the film's own fixed lattice. r²SCAN found the structures, with the middle of a smooth cutoff at 330 eV in the searches and then at 540 eV. HSE06, DD-PBE0 and HISS are single points at those structures, at 510 eV. DD-PBE0 has 1/ε∞ = 0.244 of exact exchange, by the film's calculated ε∞, and HISS is a double range-separated hybrid. An even number of electrons was relaxed without spin, and then tested for a lower magnetic state in r²SCAN, but in the hybrids only at saddles with a narrow gap. \"HSE06, relaxed\" is no single point, but has each structure converged again in HSE06. At each charge DFT relaxed starting structures about the site, and for a full shell that stayed there a learned potential proposed more. The lowest form at the site was taken, which needn't be the lowest in the cell. Where hops were searched, it then settled, step by step, into any lower minimum that it reaches with its electrons kept, either over less than 0.2 eV or, if that minimum is no hop away, by a way no higher than its lowest hop. Values are for the settled form unless they say otherwise. A vacancy lies at that O site of the perfect film which is left over when all O are matched to those by the least movement, so it can move while trapped electrons stay on some of the same metals. An ionised one often settles at another site, and its main level then includes that move. Annealing, which wasn't done, would let an ionised one find lower sites and the glass close up further about it, and so raise its levels. A formation energy has the Fermi level at the conduction edge, counts O from ½O₂ and H from ½H₂ at rest, and has Kumagai and Oba's correction for a charge's images. A level (q/q′) is the Fermi level at which those charges tie. Levels are counted from the same method's conduction edge in the perfect cell, with its atoms at rest, so a negative one is in the gap and a positive one in the band. That edge is at Γ, from a 2×2×2 mesh. Electrons that spread over more than a quarter of the atoms are the band's, and give no value. Atoms' shares and charges, lengths and harmonic wavenumbers are r²SCAN's. A free energy adds the ideal gas and three modes for each atom that comes or goes, and no other change in the film's vibrations or edges. To see whether the glass itself had relaxed, each full shell's form was undone, with any missing O put back in the best of up to 25 holes. A form one hop away wasn't, and may include such a gain. It's the end of one of the lowest few hops, and others may end lower. In, Ga and Zn count as bonded to O within 2.65, 2.35 and 2.5 Å, and to H within 2.45, 2.2 and 2.25. A bond to O is broken or made if it passes that by 0.15 Å on both sides. Coordinates are in Å from the O, the vacant site, the H or the middle of two H.", "film's_making": "The film is modelled by 7 cubic, periodic and stoichiometric cells of 174 atoms, with no surface and no hydrogen of their own. A learned potential cooled each from a melt, at 30 K/ps from 1,900 to 700 K, at no pressure. Most compositions were cooled more slowly, but those like this one then tend to crystallise. 1 more of this film's cells was dropped for beginning to crystallise. r²SCAN relaxed the cells to zero pressure, though a cube keeps a shear stress of about 1 GPa, and aged them: it put a vacancy (neutral, and +2) or a proton at each O, or a hydride beside each metal atom, relaxed, undid that and relaxed again, and kept any form that was over 0.04 eV lower with no O–O or metal–metal bond. A wider search can still find lower ones. A sputtered or ALD film isn't made so, and its structure may differ.", "known_errors": "At 34 sites r²SCAN's search was repeated with twice the effort and another seed. Of their 60 forms, 49 kept their energy within 0.05 eV. Seven came out lower, by up to 0.4 eV (about 30% of r²SCAN's gap), and four higher, by up to 0.75. Forms in five compositions were relaxed again in cells eight times as large, in r²SCAN at the lower cutoff and with no new search. Some bare vacancies then gave their electrons to the band, and fell by 0.4 to 1.5 eV (30% of r²SCAN's gap or more), so the small cell can hold forms that a film wouldn't. They were all three neutral ones whose filled level lay within 0.3 eV of the conduction edge, three of 13 from there to 0.7, and seven of nine at +1 within 0.6, but none of 13 deeper forms. With electrons kept at the defect, 39 levels moved by 0.05 eV (root mean square; 4% of that gap), and 81 formation energies by 0.06, but 20 others, in which more than five atoms move over 0.5 Å, by 0.18 (15%). At the same structures, 16 r²SCAN levels differed in VASP by 0.04 eV, and 40 formation energies by 0.07 (root mean squares; 3 and 5% of the gap). From each method's conduction edge, 29 levels lay on average 0.57 eV higher in r²SCAN than in the RPA with G₀W₀'s edge, and 0.40 higher in HSE06 (19 and 14% of G₀W₀'s gap). DD-PBE0's and HISS's differed from the RPA's by 2 and 5% of it (root mean squares), though their gaps are 17% wider. Where the ionised vacancy barely stays at its site, how far it settles depends on the search. ", "lab_check": "We found no measured thermodynamic level or formation energy of this defect in an amorphous film, so those and their trends with composition are unchecked. In crystalline ZnO, each method makes the vacancy deep, with no stable +1 charge, as is observed. Its filled level's depth there was 32% (1.0 eV) less than its absorption peak's energy in HSE06, which misses our bar of 0.8 eV, and 9 to 11% less in DD-PBE0 and HISS. With no bar set, 53 neutral vacancies' filled levels in amorphous InGaZnO₄ were compared with the mean optical depths of states in two sorts of transistor, which were put down to vacancies only by comparison with DFT. On average HSE06's were 17 and 31% too shallow, DD-PBE0's 36 and 13% too deep, and HISS's within 15%. HSE06's gap of amorphous InGaZnO₄ is 21% under measured ones, and DD-PBE0's and HISS's are 8 to 9% over.", "cell": {"atoms": "In60 Zn12 O102", "side_Å": 13.24, "film's_density_g/cm³": 6.63}, "site": "cell 5, site 153 (In3), an O that was chosen at random, apart from its cell's others", "that_O_in_the_perfect_film": {"its_metals_(and_how_many_O_each_has)": "In at 2.16 Å (6 O), In at 2.16 Å (6 O), In at 2.18 Å (6 O)", "Bader_charge_e": -1.27, "electron's_potential_energy_over_the_mean_at_O_eV": 0.52, "atoms_within_3.5_Å_xyz": "O 0.00 0.00 0.00; In -2.14 0.25 -0.14; In 0.61 1.26 -1.65; In 1.11 -1.86 0.23; O -1.41 0.45 -2.30; O 0.06 -2.57 -1.49; O 2.62 1.27 -0.96; O -0.36 1.48 2.69; O 2.19 -0.48 2.19; O 0.15 3.20 -0.80; O 1.44 -0.31 -2.96; O -0.14 -2.93 1.55; O -2.35 2.39 -0.02; O -2.92 -1.66 0.26; In -0.93 2.95 1.41; In -0.41 -1.38 -3.08; O 3.23 -1.32 -0.25"}, "cell's_gap_eV": {"r²SCAN": 0.74, "HSE06": 1.79, "DD-PBE0": 2.41, "HISS": 2.68, "HSE06, relaxed": 1.85}, "calculated_static_permittivity_in_the_correction": 15.4, "charges": [{"charge": "+2", "starting_structures": "28, of which 2 went to another place or bonding", "film's_change": {"furthest_move": "O by 0.92 Å", "move_over_0.5_Å": "2 O", "bonds_broken": "2 Zn–O", "bonds_made": "1 In–O and 1 Zn–O"}, "atoms_within_3.5_Å_xyz": "O -0.38 1.05 1.95; O -1.31 0.47 -1.95; In 0.60 1.48 -1.88; In -2.59 0.46 -0.15; In 1.51 -2.13 0.39; O 0.38 -2.47 -1.40; O 2.46 1.26 -0.95; O -0.11 -2.69 1.54; O 2.28 -0.48 2.06; O -2.93 -1.56 0.30; O 1.40 -0.19 -3.03; O 0.05 3.27 -0.87; In -0.28 -1.46 -3.06; In -0.95 2.96 1.47", "formation_energy_eV": {"r²SCAN": 1.6, "HSE06": 1.72, "DD-PBE0": 2.28, "HISS": 2.73, "HSE06, relaxed": 1.81}, "of_which_the_images'_correction_in_r²SCAN_eV": 0.36, "to_add_for_a_free_energy_eV": {"for its O, against 0.2 bar of O₂": {"100 °C": -0.38}}}, {"charge": "+1", "starting_structures": "1, of which 1 gave electrons to the conduction band", "no_form": "r²SCAN found none here, and the hybrids weren't tried."}, {"charge": "0", "starting_structures": "47, of which 42 gave electrons to the conduction band and 5 went to another place or bonding", "no_form": "r²SCAN found none here, and the hybrids weren't tried."}], "level_(+2/0)_from_the_conduction_edge_eV": "None was found: in r²SCAN no starting structure held further electrons at the defect while that stayed at its site, so there it's a shallow donor.", "note_on_the_runs": "A run of rough relaxations has up to four, with the time of all and the steps of the longest.", "run_times": ["rough r²SCAN relaxations of a search, in our DFT code, 21 runs (173 to 174 atoms): 92 to 673 s each on 8 vCPUs (AMD EPYC).", "relaxations with a learned potential, and not DFT (173 atoms): 7 s on one shared H100.", "rough r²SCAN relaxations of a search, in our DFT code, 9 runs (173 atoms): 447 to 1,289 s each on 4 vCPUs (AMD EPYC, Intel Xeon).", "r²SCAN relaxation and single point, in our DFT code, 2 runs (173 to 174 atoms): 247 to 262 s each on 8 vCPUs (AMD EPYC).", "single points in HSE06, DD-PBE0, HISS, with the search for lower states, in our DFT code, 2 runs (173 to 174 atoms): 38 to 54 s each on one H200.", "HSE06 relaxation and single point, in our DFT code, 2 runs (173 to 174 atoms): 19 to 20 s each on one H200.", "the molecule O₂ in each method, in our DFT code (2 atoms): 76 s on one H200.", "r²SCAN force constants by finite differences, in our DFT code (174 atoms): 163 s on 8 vCPUs (AMD EPYC).", "single points in r²SCAN, HSE06, DD-PBE0, HISS, with the search for lower states, in our DFT code (174 atoms): 153 s on one H200.", "single points in HSE06, with the search for lower states, in our DFT code (174 atoms): 43 s on one H200."]}